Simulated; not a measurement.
{"defect": "interstitial O", "place": "1.4 Å from the electrode's outer plane at interface 1", "stack": "orthorhombic Hf₀.₅Zr₀.₅O₂ between TiN(111) electrodes", "series": ["Interstitial O, in a stack of orthorhombic Hf₀.₅Zr₀.₅O₂ between TiN(111) electrodes, by its depth", "Interstitial O at the interface, for orthorhombic Hf₀.₅Zr₀.₅O₂ between electrodes, by the electrode", "Interstitials at interface 1, in a stack of orthorhombic Hf₀.₅Zr₀.₅O₂ between TiN(111) electrodes, by the element"], "model": "The clean cell has 356 atoms and an area of 160 Å², with sides of 15.2 and 10.5 Å. It repeats the electrode and the oxide with no vacuum, so it's a shorted capacitor with two interfaces, whose outer planes of metal are 17.9 Å apart. The electrode is 7 atomic planes of rock-salt TiN(111), ending in Ti. It's strained by +1.6% and +1.3% in the plane, to fit the oxide, which has r²SCAN's lattice. The oxide has its exact formula, with no further oxygen for the electrode. Its interior is polarised across the layers, from interface 2 towards interface 1, and its planes of Hf and Zr alternate. From interface 1 to 2, its planes of 12 cations have 12, 24, 24, 24, 24, 24 and 12 O atoms before, between and after them. The learned potential PET-MAD annealed its faces from 2200 K, with springs that kept the electrode whole and the layers from mixing. r²SCAN took the lowest of 3 such stacks, tried 28 local disturbances on it (none of the last round lowered it by over 0.06 eV), and relaxed its atoms and period. It is one model, and a real interface has many structures.", "method": "Plane-wave PAW DFT, with waves that fade out about a cutoff of 510 eV and end at 561, a shifted 2×2×1 k-mesh and 0.2 eV of Gaussian smearing, extrapolated to none. The meta-GGA r²SCAN relaxed all the atoms. The screened hybrid HSE06, the meta-GGA LAK and the GGA PBEsol are single points on its structures. Each functional's last run had a search for lower electronic states, and a free spin unless a note says otherwise. A hybrid gives the oxide the widest gap of these, and is the least suited to the metal. The learned potential PET-MAD tried it in 14 voids of this region, and relaxed 26 more starts around the best. r²SCAN relaxed 5 of the resulting forms. Before r²SCAN's lowest form was chosen, another learned potential relaxed 64 distortions of the best so far, and r²SCAN relaxed 3 of the new forms that it gave. The lattice is the clean stack's. Every formation energy includes r²SCAN's step to a 4×4×1 mesh, which is +0.00 eV. The oxide's band edges are its bulk's in the same functional, lined up by the potential at its inner atoms. The cell is neutral, so any charge on the defect comes from the electrodes, whose Fermi level sets it. Every value is for this cell's 6.3 × 10¹³ defects per cm², with no correction to a lone defect. Inside the oxide that density favours smaller charges, lowers a positive defect's levels and raises a negative one's. No value has vibrations or temperature.", "known_errors": "Against 10 measured barriers for electrons, in stacks with stoichiometric interfaces, HSE06 was 1.34 eV off on average (42% of their size), mostly too low. That failed our check, as it did no better between like cases than predicting no change. Against 8 measured barriers for electrons, in stacks with oxidised interfaces, HSE06 was 0.80 eV off on average (25% of their size), mostly too low. That failed our check, as it did no better between like cases than predicting no change. A defect's shift of the barrier had the measured sign in 9 of 9 cases in HSE06, as a median over sites, though 7 of those medians were under 0.1 eV. No formation energy or size of a shift was checked. Where this model's barriers differ from a real gate's, a defect inside the oxide can take another charge there, and its energy differs by about its charge times that. In r²SCAN, doubling the cell's area (at one k-point) lowered the formation energies of charged defects inside the oxide by 0.07 to 0.21 eV in HfO₂ (four cases, averaging 3.5% of their mean size) and by 0.4 to 0.5 eV in SiO₂ (three, 23%). It moved two in amorphous Al₂O₃ by −0.1 and +0.7 eV, the second of which had rebuilt the small cell's glass, and two at an interface by up to 0.06 eV. A harder search, from other random starts, agreed within 0.02 eV in 22 of 23 sampled cases, and lowered one O vacancy in a glass by 1.4 eV (23%). Both used only PET-MAD. Further starts from another learned potential lowered 5 of 50 cases by over 0.1 eV, by a median of 0.4 eV (19%) and up to 4.8, and the method says whether this case had those. No search annealed, so a lower form can still be missed, above all in a glass.", "notes": ["In HSE06, LAK, r²SCAN and PBEsol the oxide's inner atoms hold a little charge at the Fermi level, in the tails of the electrode's states or in states of their own.", "With a free spin HSE06 makes a false magnet of this electrode (0.10 μB on its average atom), so its values here have no spin."], "conventions": "A formation energy exchanges atoms with O₂ molecules. Edges and peaks count from the Fermi level, and the near atoms' places from the defect, with z rising through the oxide from interface 1 to 2. The barrier runs from the Fermi level to the oxide's conduction edge. The bands' shift fades towards a far electrode because the two are shorted. The barrier's shift follows that of the bands back to the nearer interface, and a positive one raises the electrode's effective work function. A peak is one in the density of Kohn–Sham states on the oxide's atoms near the defect, between −5 and +2.8 eV, and isn't a charge transition level. An orbital of both spins that lay wholly on those atoms would count as two states.", "formation_energy_eV": {"HSE06": -5.46, "LAK": -5.84, "r²SCAN": -5.84, "PBEsol": -5.49}, "electron_barrier_of_the_clean_interface_eV": {"HSE06": 0.73, "LAK": 0.5, "r²SCAN": 0.49, "PBEsol": 0.39}, "shift_of_that_barrier_eV": {"HSE06": -0.02, "LAK": -0.02, "r²SCAN": -0.02, "PBEsol": -0.02}, "agreement_of_the_functionals": {"formation_energy": "the same sign in all, with a spread of 0.38 eV, or 7% of its mean size", "shift_of_the_barrier": "within 0.02 eV of zero in all, with a spread of 0.00 eV"}, "relaxed_structure": {"r²SCAN": {"bonds_angstrom": {"O357": {"Ti125": 2.2, "Ti129": 2.22, "Zr153": 2.22, "Ti126": 2.27, "Zr154": 2.34}}, "largest_move_of_a_host_atom_angstrom": {"within 5 Å": 0.13, "beyond": 0.05}, "near_atoms_angstrom": {"O357": [0.0, 0.0, 0.0], "Ti125": [-1.55, -0.9, -1.28], "Ti129": [1.48, -0.76, -1.47], "Zr153": [0.61, -1.71, 1.29], "Ti126": [-0.02, 1.82, -1.35], "Zr154": [-1.57, 1.37, 1.07], "O142": [2.96, 0.14, -0.32], "O143": [1.59, -2.51, -0.31], "O150": [-3.01, 0.16, -0.13], "N108": [-0.07, -1.7, -2.49], "N105": [-1.59, 0.93, -2.46], "N109": [1.46, 0.98, -2.57], "O141": [1.58, 2.73, -0.32], "O177": [0.14, -0.74, 3.13], "O172": [2.42, -0.31, 2.24], "O178": [-0.22, 1.99, 2.67], "O168": [-2.46, -0.21, 2.52]}}}, "other_minima_without_the_electronic_search": {"r²SCAN": [{"eV_higher": 0.39, "bonded_to": "three Ti and one Zr", "spin_in_the_oxide_muB": 0.1}, {"eV_higher": 0.59, "bonded_to": "three Ti and two Zr", "spin_in_the_oxide_muB": 0.1}, {"eV_higher": 0.67, "bonded_to": "three Ti and two Zr"}, {"eV_higher": 0.85, "bonded_to": "three Ti and two Zr"}]}, "electrons": {"HSE06": {"oxide_edges_nearest_the_defect_in_the_clean_stack_eV": {"valence": -4.83, "conduction": 0.73}, "those_edges_as_the_layer_of_defects_shifts_them_eV": {"valence": -4.83, "conduction": 0.73}, "peaks_that_it_adds_in_that_gap": "none found", "bader_electrons_gained_by_the_electrode": -0.79, "bader_charges": {"O357": -1.48, "Ti125": 1.62, "Ti129": 1.85, "Zr153": 1.99, "Ti126": 1.42, "Zr154": 1.53}, "their_changes_from_the_clean_stack": {"Ti125": 0.34, "Ti129": 0.29, "Zr153": 0.2, "Ti126": 0.19, "Zr154": 0.31}, "shift_of_the_oxide's_bands_eV_by_distance_from_that_interface": {"4 Å": 0.0, "7 Å": -0.01, "9 Å": -0.01, "12 Å": 0.0, "14 Å": 0.0}}, "LAK": {"oxide_edges_nearest_the_defect_in_the_clean_stack_eV": {"valence": -4.08, "conduction": 0.5}, "those_edges_as_the_layer_of_defects_shifts_them_eV": {"valence": -4.08, "conduction": 0.49}, "peaks_that_it_adds_in_that_gap": "none found", "bader_electrons_gained_by_the_electrode": -0.81, "bader_charges": {"O357": -1.46, "Ti125": 1.64, "Ti129": 1.87, "Zr153": 1.95, "Ti126": 1.44, "Zr154": 1.5}, "their_changes_from_the_clean_stack": {"Ti125": 0.37, "Ti129": 0.29, "Zr153": 0.18, "Ti126": 0.19, "Zr154": 0.28}, "spin_on_the_near_atoms_muB": 0.02, "shift_of_the_oxide's_bands_eV_by_distance_from_that_interface": {"4 Å": 0.0, "7 Å": -0.01, "9 Å": -0.01, "12 Å": 0.0, "14 Å": 0.0}}, "r²SCAN": {"oxide_edges_nearest_the_defect_in_the_clean_stack_eV": {"valence": -3.97, "conduction": 0.49}, "those_edges_as_the_layer_of_defects_shifts_them_eV": {"valence": -3.97, "conduction": 0.48}, "peaks_that_it_adds_in_that_gap": "none found", "bader_electrons_gained_by_the_electrode": -0.77, "bader_charges": {"O357": -1.45, "Ti125": 1.58, "Ti129": 1.81, "Zr153": 1.96, "Ti126": 1.4, "Zr154": 1.5}, "their_changes_from_the_clean_stack": {"Ti125": 0.33, "Ti129": 0.27, "Zr153": 0.2, "Ti126": 0.19, "Zr154": 0.3}, "spin_on_the_near_atoms_muB": 0.02, "shift_of_the_oxide's_bands_eV_by_distance_from_that_interface": {"4 Å": 0.0, "7 Å": -0.01, "9 Å": -0.01, "12 Å": 0.0, "14 Å": 0.0}}, "PBEsol": {"oxide_edges_nearest_the_defect_in_the_clean_stack_eV": {"valence": -3.49, "conduction": 0.39}, "those_edges_as_the_layer_of_defects_shifts_them_eV": {"valence": -3.49, "conduction": 0.39}, "peaks_that_it_adds_in_that_gap": "none found", "bader_electrons_gained_by_the_electrode": -0.74, "bader_charges": {"O357": -1.39, "Ti125": 1.49, "Ti129": 1.72, "Zr153": 1.91, "Ti126": 1.34, "Zr154": 1.45}, "their_changes_from_the_clean_stack": {"Ti125": 0.3, "Ti129": 0.25, "Zr153": 0.2, "Ti126": 0.19, "Zr154": 0.31}, "spin_on_the_near_atoms_muB": 0.0, "shift_of_the_oxide's_bands_eV_by_distance_from_that_interface": {"4 Å": 0.0, "7 Å": -0.01, "9 Å": -0.01, "12 Å": 0.0, "14 Å": 0.0}}}, "run_times": ["survey of an interstitial's places with the learned potential PET-MAD (357 atoms): 151 s on 16 vCPUs (Intel Xeon).", "search of the defect's forms with the learned potential PET-MAD (357 atoms): 338 s on 16 vCPUs (Intel Xeon).", "relaxation with r²SCAN (356 atoms): 15 s on one H200.", "single point with r²SCAN, 2 runs (356 to 357 atoms): 3,447 to 3,991 s each on 32 vCPUs (AMD EPYC, Intel Xeon).", "relaxation with r²SCAN, 8 runs (357 atoms): 1,399 to 3,250 s each on 32 vCPUs (AMD EPYC, Intel Xeon).", "relaxations with a learned potential, and not DFT (357 atoms): 20 s on one shared H100.", "single point with r²SCAN, 2 runs (356 to 357 atoms): 124 to 243 s each on one H200.", "single point with HSE06, 3 runs (356 to 357 atoms): 126 to 2,699 s each on one H200.", "single point with LAK, 2 runs (356 to 357 atoms): 4,756 to 6,548 s each on 32 vCPUs (AMD EPYC, Intel Xeon).", "single point with PBEsol, 2 runs (356 to 357 atoms): 561 to 935 s each on 32 vCPUs (AMD EPYC, Intel Xeon)."]}